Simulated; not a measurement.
{"subject": "A step of wet etching: the Ge–O bond of Ge(OH)₃–OSiH₃, attacked in water by OH⁻, with 1 further water molecule", "context": "The cluster is a free molecule that stands for one site of SiGe's oxide, with no lattice to hold it. The etchant is met in TMAH, KOH and ammonia baths. Clusters and etchants are crossed systematically, so this needn't be a workable etch, and one step's rate isn't a film's etch rate.", "cluster_smiles": "[OH][Ge:1]([OH])([OH])[O:2][SiH3]", "etchant_smiles": "[OH-:3]", "numbered_atoms": "1 is the centre, 2 leaves it, and 3 or an atom like it attacks. Protons on N, O, S and halogens are free to move, so the names are of the starting forms.", "total_charge": -1, "method": {"search": "A learned potential (OrbMol-v2), with a correction for the solvent that we fitted to DFT, searched at random for the complexes, intermediates and saddles, with protons passing directly or by way of the other molecules. It kept only paths on which the named etchant breaks the named bond, though a water may bind the centre too, and which leave the cluster's other bonds whole. So an attack by another of the molecules, on another bond or on a capping group may be faster. Most of that search ran on a quicker network that we taught to copy the potential, which then refined the lowest. All structures are closed shells, so no path by way of radicals, or of the solid's own electrons and holes, was searched.", "structures_and_vibrations": "B3LYP-D4 in PySCF, in a C-PCM continuum of water with SMD's radii (but at least 2 Å for metals), then converged the lowest candidates, followed each saddle downhill to both its ends by relaxations in short steps, and gave the vibrations, by differences of its forces. Its basis is def2-SVP on H to F, and def2-TZVP on heavier atoms without the main groups' f functions, with diffuse functions on N, chalcogens and halogens. Every structure, vibration and energy here is from DFT or beyond. ", "energies": "Final energies are single points by PySCF, in the def2-TZVPD basis with density fitting, in SMD's continuum of water at 25 °C, with SMD18's radii for Br and I and at least 2 Å for each metal. Elements past Kr have def2's scalar-relativistic core potentials, and there is no other relativity, no spin–orbit coupling and no counterpoise correction. The second continuum is C-PCM, with 1.2 times the van der Waals radii (1.32 Å for H, and at least 2.4 Å for metals) and no surface tensions. The values in a vacuum are on the same structures. There most ions with two or more negative charges don't bind their last electrons, which only the basis holds in. CCSD(T) is a composite estimate of its basis limit in a vacuum, with ωB97M-V's solvation energy added: Hartree–Fock in quadruple zeta, MP2's correlation extrapolated from triple and quadruple zeta (both by PySCF), and Psi4's DLPNO-CCSD(T) less its local MP2 in triple zeta, with its normal cut-offs, but for a tight one on pairs and looser ones on triples. The bases are jun-cc-pV(n+d)Z for H, B to F and Al to Cl, cc-pwCVnZ for the d block, and aug-cc-pwCVnZ less its highest diffuse shell for the heavier p block, with core potentials from Cu on. The d block's outer cores and the heavier p block's d shells are correlated, and other cores are frozen. On 14 small reactions of ours, the local approximation was 0.014 eV (0.6% of their mean size) from canonical CCSD(T) on average, and at most 0.04 eV (3%), and bound every complex a little too weakly.", "charges_and_bond_orders": "Charges, Wiberg's bond orders (both in intrinsic atomic orbitals) and frontier levels are ωB97M-V's in SMD. Atoms are numbered by their lines in that point's own structure, and angles are in degrees.", "free_energies": "A free energy adds to each method's energy the zero-point and thermal terms of a rigid rotor and harmonic oscillator, with Grimme's free-rotor entropy for soft modes, at 1 mol/L. Each state is the lowest arrangement that was found for it, with no symmetry number or entropy of conformers, so values are for one bond. Changes of conformer and of hydrogen bonds, the moves of protons away from an intermediate's centre or within the reactants' and products' complexes, and a metal's uptake of water are all taken to be fast.", "barriers_and_rates": "The barrier is the largest rise in free energy along the path, from the separate reactants, their complex, or any intermediate that is reached before that rise's top. B3LYP-D4, with estimated thermal terms, judges which minima off the path are so reached. But where such a minimum seemed deep enough to raise the barrier, and its way in lay within about 30 kJ/mol of that top, ωB97M-V at 25 °C settles it for all methods. Every method's barrier is along the path that is lowest by ωB97M-V, which needn't be its own lowest. Rates are Eyring's, with no tunnelling or recrossing. The continuum is that of pure water at 25 °C at every temperature, which is a rough stand-in for a hot or concentrated bath, and its own entropy is counted in the energy. Bringing molecules together costs a gas's entropy here, so a barrier from the separate reactants probably grows too fast with temperature, by roughly 15 kJ/mol in 100 K, and these rates give no reliable activation energy."}, "known_errors": "These calculations missed their check against measurements, in every method. On 31 measured rates of molecules in water, ωB97M-V's barriers are 13 kJ/mol (17%) off on average, which is over a hundredfold in rate. It orders 49 of 53 clearly different pairs of molecules' rates rightly, but its differences are about as far off as the measured ones are large. Against 19 etch rates of Si, Ge and their compounds, each taken as one site's barrier, it's 27 kJ/mol (30%) off, and orders only 16 of 21 clear pairs rightly, so it doesn't predict selectivities. Its 22 activation energies are 30 kJ/mol (51%) too low on average. No molecule tested an oxidation, fluoride's attack on Si, or any bond of Si or Ge but Si–O, and nothing tested HfO₂, ZrO₂, a low-k film or any III–V compound but AlN. The continuum alone hydrates a small ion too weakly, so with few waters the separate reactants lie too high, by tens of kJ/mol where there are none, and the levels above them are too low. The barrier can still be much higher, with so little water to carry a proton or hydrate the group that leaves. Water's own path also runs in such a bath, so a barrier above water's doesn't mean that this etchant slows the step. In our own tests, three new searches in place of the one, with an earlier and less thorough way of following them up, moved 102 barriers by 4 kJ/mol (6%) on average, 13 of them by over 10, and by at most 26. Converging and vibrating the structures again in a triple-zeta basis on every atom moved 21 smaller cases' barriers by 1.2 kJ/mol (1.4%) on average, and by at most 4. The forces leave out the grid's response. Adding it, on a finer grid, moved 34 structures' free energies by 0.3 kJ/mol on average (0.4% of a typical barrier), and by at most 3.", "separate_reactants": {"about": "The zero of every level is the cluster alone at 1 mol/L, and the etchant together with its waters at 1 mol/L, each in the continuum.", "cluster": {"centre": "Ge2", "centre's_charge": 1.8, "centre's_neighbours": [{"atoms": "Ge2–O5", "group": "O(Si), which leaves", "length_ang": 1.762, "bond_order": 0.74, "charge": -0.98, "hydrogen_bonds_accepted": 0}, {"atoms": "Ge2–O1", "group": "OH", "length_ang": 1.772, "bond_order": 0.78, "charge": -0.86, "hydrogen_bonds_accepted": 0, "angle_from_the_leaving_atom": 102}, {"atoms": "Ge2–O3", "group": "OH", "length_ang": 1.771, "bond_order": 0.78, "charge": -0.87, "hydrogen_bonds_accepted": 0, "angle_from_the_leaving_atom": 113}, {"atoms": "Ge2–O4", "group": "OH", "length_ang": 1.771, "bond_order": 0.78, "charge": -0.87, "hydrogen_bonds_accepted": 0, "angle_from_the_leaving_atom": 112}], "highest_filled_eV": -11.138, "lowest_empty_eV": 0.47, "imaginary_modes_counted_as_real_per_cm": ["2i"]}, "etchant_with_its_waters": {"molecules": "OH⁻ + H₂O", "highest_filled_eV": -9.357}}, "mechanism": "associative: the centre takes a new group, and the bond breaks afterwards", "lowest_path_found": [{"point": "the reactants' complex", "molecules": "GeSiH₅O₄⁻ + 2 H₂O", "free_energy_at_25_C_kJ_per_mol": {"ωB97M-V": -27.3, "PBE0-D3(BJ)": -30.3, "r²SCAN-D4": -34.8, "LC-ωPBE-D3(BJ)": -22.6, "CCSD(T)": -32.3, "ωB97M-V in C-PCM": -40.6}, "energy_without_thermal_terms_by_ωB97M-V_kJ_per_mol": -89.8, "centre": "Ge2", "centre's_charge": 1.7, "centre's_neighbours": [{"atoms": "Ge2–O5", "group": "O(Si), which leaves", "length_ang": 1.813, "bond_order": 0.64, "charge": -1.01, "hydrogen_bonds_accepted": 0}, {"atoms": "Ge2–O1", "group": "O", "length_ang": 1.713, "bond_order": 1.05, "charge": -1.09, "hydrogen_bonds_accepted": 1, "angle_from_the_leaving_atom": 111}, {"atoms": "Ge2–O3", "group": "OH", "length_ang": 1.798, "bond_order": 0.73, "charge": -0.89, "hydrogen_bonds_accepted": 0, "angle_from_the_leaving_atom": 105}, {"atoms": "Ge2–O4", "group": "OH", "length_ang": 1.787, "bond_order": 0.74, "charge": -0.92, "hydrogen_bonds_accepted": 0, "angle_from_the_leaving_atom": 105}]}, {"point": "saddle 1", "what": "Between the two ends of its descents, Ge2–O7 forms, H15 moves from O7 to O8 and H16 moves from O8 to O1.", "unstable_mode_per_cm": "144i", "that_mode_mostly_changes": ["Ge2–O7", "O8–H15", "O8–H16"], "free_energy_at_25_C_kJ_per_mol": {"ωB97M-V": 2.4, "PBE0-D3(BJ)": 2.1, "r²SCAN-D4": -8.9, "LC-ωPBE-D3(BJ)": 8.2, "CCSD(T)": 9.8, "ωB97M-V in C-PCM": -18.2}, "energy_without_thermal_terms_by_ωB97M-V_kJ_per_mol": -57.0, "centre": "Ge2", "centre's_charge": 1.72, "centre's_neighbours": [{"atoms": "Ge2–O5", "group": "O(Si), which leaves", "length_ang": 1.809, "bond_order": 0.65, "charge": -1.0, "hydrogen_bonds_accepted": 0}, {"atoms": "Ge2–O1", "group": "OH", "length_ang": 1.766, "bond_order": 0.81, "charge": -0.92, "hydrogen_bonds_accepted": 0, "angle_from_the_leaving_atom": 100}, {"atoms": "Ge2–O3", "group": "OH", "length_ang": 1.791, "bond_order": 0.74, "charge": -0.88, "hydrogen_bonds_accepted": 0, "angle_from_the_leaving_atom": 96}, {"atoms": "Ge2–O4", "group": "OH", "length_ang": 1.791, "bond_order": 0.74, "charge": -0.89, "hydrogen_bonds_accepted": 0, "angle_from_the_leaving_atom": 96}, {"atoms": "Ge2–O7", "group": "OH₂", "length_ang": 2.412, "bond_order": 0.21, "charge": -0.8, "hydrogen_bonds_accepted": 0, "angle_from_the_leaving_atom": 175}], "other_changing_bonds": [{"atoms": "O1–H16", "length_ang": 1.032, "bond_order": 0.64}, {"atoms": "O7–H15", "length_ang": 1.071, "bond_order": 0.59}, {"atoms": "O8–H15", "length_ang": 1.419, "bond_order": 0.27}, {"atoms": "O8–H16", "length_ang": 1.537, "bond_order": 0.2}]}, {"point": "intermediate 1", "what": "an adduct", "molecules": "GeSiH₇O₅⁻ + H₂O", "free_energy_at_25_C_kJ_per_mol": {"ωB97M-V": -54.4, "PBE0-D3(BJ)": -46.8, "r²SCAN-D4": -57.6, "LC-ωPBE-D3(BJ)": -47.0, "CCSD(T)": -45.8, "ωB97M-V in C-PCM": -70.6}, "energy_without_thermal_terms_by_ωB97M-V_kJ_per_mol": -116.8, "centre": "Ge2", "centre's_charge": 1.71, "centre's_neighbours": [{"atoms": "Ge2–O5", "group": "O(Si), which leaves", "length_ang": 1.932, "bond_order": 0.49, "charge": -1.0, "hydrogen_bonds_accepted": 1}, {"atoms": "Ge2–O1", "group": "OH", "length_ang": 1.816, "bond_order": 0.7, "charge": -0.9, "hydrogen_bonds_accepted": 0, "angle_from_the_leaving_atom": 89}, {"atoms": "Ge2–O3", "group": "OH", "length_ang": 1.823, "bond_order": 0.68, "charge": -0.89, "hydrogen_bonds_accepted": 0, "angle_from_the_leaving_atom": 88}, {"atoms": "Ge2–O4", "group": "OH", "length_ang": 1.82, "bond_order": 0.69, "charge": -0.9, "hydrogen_bonds_accepted": 0, "angle_from_the_leaving_atom": 89}, {"atoms": "Ge2–O7", "group": "OH", "length_ang": 1.873, "bond_order": 0.61, "charge": -0.94, "hydrogen_bonds_accepted": 0, "angle_from_the_leaving_atom": 177}]}, {"point": "saddle 2", "what": "Between the two ends of its descents, Ge2–O5 breaks.", "unstable_mode_per_cm": "94i", "that_mode_mostly_changes": ["Ge2–O5"], "free_energy_at_25_C_kJ_per_mol": {"ωB97M-V": -21.6, "PBE0-D3(BJ)": -21.1, "r²SCAN-D4": -29.9, "LC-ωPBE-D3(BJ)": -14.6, "CCSD(T)": -18.7, "ωB97M-V in C-PCM": -46.0}, "energy_without_thermal_terms_by_ωB97M-V_kJ_per_mol": -84.3, "centre": "Ge2", "centre's_charge": 1.75, "centre's_neighbours": [{"atoms": "Ge2–O5", "group": "O(Si), which leaves", "length_ang": 2.576, "bond_order": 0.14, "charge": -1.07, "hydrogen_bonds_accepted": 1}, {"atoms": "Ge2–O1", "group": "OH", "length_ang": 1.788, "bond_order": 0.74, "charge": -0.89, "hydrogen_bonds_accepted": 0, "angle_from_the_leaving_atom": 75}, {"atoms": "Ge2–O3", "group": "OH", "length_ang": 1.784, "bond_order": 0.75, "charge": -0.88, "hydrogen_bonds_accepted": 0, "angle_from_the_leaving_atom": 76}, {"atoms": "Ge2–O4", "group": "OH", "length_ang": 1.796, "bond_order": 0.73, "charge": -0.9, "hydrogen_bonds_accepted": 0, "angle_from_the_leaving_atom": 170}, {"atoms": "Ge2–O7", "group": "OH", "length_ang": 1.777, "bond_order": 0.77, "charge": -0.9, "hydrogen_bonds_accepted": 0, "angle_from_the_leaving_atom": 86}]}, {"point": "the products' complex", "molecules": "GeH₄O₄ + SiH₃O⁻ + H₂O", "free_energy_at_25_C_kJ_per_mol": {"ωB97M-V": -33.2, "PBE0-D3(BJ)": -40.1, "r²SCAN-D4": -44.9, "LC-ωPBE-D3(BJ)": -30.3, "CCSD(T)": -34.5, "ωB97M-V in C-PCM": -50.9}, "energy_without_thermal_terms_by_ωB97M-V_kJ_per_mol": -91.4, "centre": "Ge2", "centre's_charge": 1.77, "centre's_neighbours": [{"atoms": "Ge2–O5", "group": "O(Si), which leaves", "length_ang": 3.551, "bond_order": 0, "charge": -1.08, "hydrogen_bonds_accepted": 2}, {"atoms": "Ge2–O1", "group": "OH", "length_ang": 1.777, "bond_order": 0.77, "charge": -0.88, "hydrogen_bonds_accepted": 0}, {"atoms": "Ge2–O3", "group": "OH", "length_ang": 1.774, "bond_order": 0.78, "charge": -0.91, "hydrogen_bonds_accepted": 0}, {"atoms": "Ge2–O4", "group": "OH", "length_ang": 1.787, "bond_order": 0.74, "charge": -0.88, "hydrogen_bonds_accepted": 0}, {"atoms": "Ge2–O7", "group": "OH", "length_ang": 1.761, "bond_order": 0.82, "charge": -0.93, "hydrogen_bonds_accepted": 0}]}], "barrier": {"at_25_C_kJ_per_mol": {"ωB97M-V": 32.8, "PBE0-D3(BJ)": 32.4, "r²SCAN-D4": 27.7, "LC-ωPBE-D3(BJ)": 32.5, "CCSD(T)": 42.1, "ωB97M-V in C-PCM": 24.7}, "range_over_the_methods_kJ_per_mol": 17.4, "that_range_as_percent_of_ωB97M-V's_barrier": 53, "by_ωB97M-V_it_runs": "from intermediate 1 to saddle 2", "its_parts_by_ωB97M-V_kJ_per_mol": {"energy_in_a_vacuum": 7.5, "the_continuum": 25.1, "zero_point_energy": -1.5, "thermal_enthalpy": -3.0, "minus_T_times_entropy": 4.7}, "the_same_rise_by_the_structures'_B3LYP-D4_kJ_per_mol": 27.7}, "rates": [{"celsius": 25, "barrier_by_ωB97M-V_kJ_per_mol": 32.8, "log10_of_the_rate_per_second_with_1_mol_per_L_of_etchant": {"ωB97M-V": 7.0, "PBE0-D3(BJ)": 7.1, "r²SCAN-D4": 7.9, "LC-ωPBE-D3(BJ)": 7.1, "CCSD(T)": 5.4, "ωB97M-V in C-PCM": 8.5}}, {"celsius": 80, "barrier_by_ωB97M-V_kJ_per_mol": 33.7, "log10_of_the_rate_per_second_with_1_mol_per_L_of_etchant": {"ωB97M-V": 7.9, "PBE0-D3(BJ)": 7.9, "r²SCAN-D4": 8.6, "LC-ωPBE-D3(BJ)": 7.9, "CCSD(T)": 6.5, "ωB97M-V in C-PCM": 9.1}}], "net_reaction": {"about": "That bond's reaction with the neutral reagent, between separate molecules in the continuum with no explicit water, each at 1 mol/L but for water, which is pure. Against eight measured equilibria, ωB97M-V's net reactions are 28 kJ/mol (109%) too favourable for the four in which HF replaces a borate's OH, and 6 (47%) off on average for the rest.", "smiles": "O + [OH][Ge]([OH])([OH])[O][SiH3] >> O[SiH3] + [OH][Ge]([OH])([OH])[OH]", "free_energy_at_25_C_kJ_per_mol": {"ωB97M-V": 0.3, "PBE0-D3(BJ)": 0.3, "r²SCAN-D4": -0.8, "LC-ωPBE-D3(BJ)": 1.9, "CCSD(T)": 1.5, "ωB97M-V in C-PCM": 1.9}, "energy_without_thermal_terms_by_ωB97M-V_kJ_per_mol": 11.6}, "starts_in_the_search": 10205, "series": ["Ge–OSiH₃, with OH or F on the centre, in which what changes is the number of F groups on the centre", "Ge(OH)₃–OSiH₃ with each etchant"], "structures_ang": {"the separate cluster": ["O 1.865 -1.162 -1.121", "Ge 0.266 -0.451 -0.840", "O -0.191 0.815 -1.991", "O -1.086 -1.580 -1.021", "O 0.420 0.152 0.808", "Si -0.483 0.978 1.921", "H 1.944 -1.561 -2.004", "H 0.478 1.516 -2.065", "H -0.996 -2.368 -0.460", "H -0.630 2.396 1.510", "H 0.240 0.899 3.210", "H -1.827 0.366 2.054"], "the reactants' complex": ["O 0.119 -0.049 -1.798", "Ge 1.351 0.080 -0.615", "O 2.997 0.521 -1.188", "O 1.763 -1.382 0.328", "O 0.932 1.338 0.622", "Si -0.392 2.296 0.806", "O -2.026 -1.096 -0.738", "O -0.630 -2.477 1.148", "H -1.215 -0.660 -1.169", "H 2.976 1.264 -1.812", "H 0.941 -1.830 0.650", "H -0.182 3.121 2.021", "H -0.581 3.195 -0.362", "H -1.629 1.490 0.978", "H -2.499 -0.371 -0.303", "H -0.718 -3.422 0.952", "H -1.206 -2.019 0.480"], "saddle 1": ["O 0.817 0.560 0.530", "Ge -0.450 -0.217 -0.424", "O -2.161 0.085 0.013", "O -0.093 -1.744 -1.288", "O -0.431 0.850 -1.885", "Si 0.486 2.132 -2.329", "O -0.492 -1.812 1.385", "O 0.978 -0.484 2.868", "H 1.823 -0.937 3.006", "H -2.416 -0.401 0.812", "H -0.088 -2.458 -0.629", "H 0.033 2.566 -3.674", "H 1.928 1.779 -2.406", "H 0.336 3.272 -1.387", "H 0.120 -1.331 2.120", "H 0.944 0.175 1.479", "H -1.333 -2.035 1.810"], "intermediate 1": ["O -1.878 0.083 -1.009", "Ge -0.117 -0.351 -1.097", "O 1.103 0.880 -1.658", "O 0.477 -1.974 -0.524", "O 0.112 0.330 0.696", "Si 0.983 1.576 1.288", "O -0.443 -1.024 -2.815", "O -1.443 -1.088 2.425", "H -2.043 0.514 -0.156", "H 1.183 0.836 -2.624", "H 0.743 -1.894 0.406", "H 2.449 1.399 1.097", "H 0.598 2.884 0.692", "H 0.728 1.657 2.753", "H 0.322 -1.524 -3.134", "H -0.878 -0.571 1.797", "H -1.896 -1.733 1.862"], "saddle 2": ["O 0.897 -1.916 0.366", "Ge 1.067 -0.816 -1.034", "O 1.945 0.722 -0.820", "O 2.300 -1.645 -2.042", "O -0.372 0.475 0.669", "Si -0.266 1.155 2.125", "O -0.349 -0.755 -2.107", "O -2.516 0.220 -0.719", "H 0.279 -1.451 0.963", "H 1.376 1.268 -0.248", "H 2.024 -2.540 -2.294", "H 0.071 0.174 3.206", "H -1.542 1.814 2.546", "H 0.793 2.213 2.192", "H -1.171 -0.411 -1.676", "H -1.745 0.403 -0.083", "H -2.792 1.089 -1.046"], "the products' complex": ["O 2.890 -1.025 1.937", "Ge 1.598 -0.403 0.886", "O 1.396 1.330 1.208", "O 2.339 -0.686 -0.715", "O -1.733 -0.295 -0.340", "Si -1.668 -0.498 -1.937", "O 0.109 -1.318 1.107", "O -1.143 2.039 0.660", "H 2.742 -0.814 2.872", "H 0.457 1.630 1.041", "H 1.687 -0.626 -1.434", "H -0.263 -0.694 -2.432", "H -2.435 -1.691 -2.413", "H -2.207 0.676 -2.691", "H -0.654 -0.934 0.526", "H -1.433 1.149 0.269", "H -1.682 2.160 1.456"]}, "run_times": ["search by a learned potential (OrbMol-v2) plus a model of solvation, 2 runs (12 to 17 atoms): 72 to 1,111 s each on 16 vCPUs (AMD EPYC).", "convergence of saddles, with the descents to their ends, by B3LYP-D4 in C-PCM water, in PySCF, 2 runs (17 atoms): 386 to 486 s each on 8 vCPUs (Intel Xeon).", "relaxation of the lowest candidates by B3LYP-D4 in C-PCM water, in PySCF, 3 runs (17 atoms): 183 to 253 s each on 8 vCPUs (AMD EPYC).", "vibrations by B3LYP-D4 in C-PCM water, in PySCF, 5 runs (17 atoms): 236 to 399 s each on 16 vCPUs (AMD EPYC, Intel Xeon).", "relaxation of the lowest candidates by B3LYP-D4 in C-PCM water, in PySCF, 5 runs (3 to 12 atoms): 17 to 307 s each on 4 vCPUs (AMD EPYC, Intel Xeon).", "vibrations by B3LYP-D4 in C-PCM water, in PySCF, 5 runs (3 to 12 atoms): 7 to 275 s each on 4 vCPUs (AMD EPYC).", "search by a learned potential (OrbMol-v2) plus a model of solvation, 4 runs (3 to 9 atoms): 10 to 234 s each on 4 vCPUs (AMD EPYC, Intel Xeon).", "def2-TZVPD single points in PySCF, in four functionals in SMD water, and in ωB97M-V also in C-PCM and a vacuum, 10 runs (3 to 17 atoms): 18 to 292 s each on 4 vCPUs (AMD EPYC)."]}